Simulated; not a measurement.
{"formula": "FeTaSe3", "space_group": "P2_1/m", "property": "band gap", "method": {"name": "HSE06, without phonons or spin–orbit coupling", "program": "dft", "known_error": "In our tests HSE06 left no gap in two magnets that are measured to have one of about 1 eV or more."}, "notes": ["The calculation keeps the crystal's symmetry, so it could miss a gap that needs orbitals or charges to order, or atoms to pair.", "Spin–orbit coupling, which is left out, can open a gap in a partly filled 4d or 5d shell.", "The remaining notes are on the crystal's structure and ground state.", "A non-collinear magnetic order, of which none was calculated, may be lower.", "r²SCAN+rVV10 can give a metal moments that are too large, or that the real one lacks, and can choose the wrong order."], "caution": "The crystal's structure or ground state is in some doubt; see the notes after the results.", "values": {"band_gap_eV": 0.0}, "structure": {"cell": {"a": 6.998, "b": 3.51, "c": 9.862, "beta": 115.47}, "sites": [["Fe", "2e", 0.04, 0.25, 0.4051], ["Ta", "2e", 0.9627, 0.25, 0.812], ["Se", "2e", 0.2211, 0.25, 0.6794], ["Se", "2e", 0.3206, 0.25, 0.3326], ["Se", "2e", 0.7788, 0.25, 0.0001]], "relaxed_in": "r²SCAN+rVV10", "starting_structure": "a calculated one, made by putting other elements into a structure from the Materials Project or the Crystallography Open Database and relaxing it with the learned potential PET-OMat"}, "ground_state": {"method": "r²SCAN+rVV10", "program": "dft", "energy_above_hull_meV_per_atom": 11, "band_gap_eV": 0.0, "band_gap_with_spin_orbit_eV": 0.0, "magnetic_order": "antiferromagnetic"}, "notes_on_the_results": {"notes": ["The bands touch, cross or nearly do, so any gap is under 0.05 eV.", "The band edges aren't followed once the gap has closed, so how far the bands overlap or have crossed is unknown.", "The remaining notes are on the crystal's structure and ground state.", "The ground state's bands, in r²SCAN+rVV10, touch or overlap only slightly, and that functional can close a real gap."]}, "run_times": {"this_property": ["HSE06 single point with band energies (10 atoms, 70 k-points, bands at 7 k-points, spin-polarised): 2.3 min on 16 vCPUs (Intel Xeon 6975P-C).", "PBEsol+U single point, 6 runs (10 atoms, 12 k-points, spin-polarised): 6 to 24 s each on 4 vCPUs, summing to 86 s.", "PBEsol+U search for the lowest filling of the orbitals (10 atoms, 12 k-points, spin-polarised, light settings): 18 s on 4 vCPUs (Intel Xeon 6975P-C).", "HSE06 single point with band energies (10 atoms, 70 k-points, bands at 7 k-points, spin-polarised): 9.1 min on 16 vCPUs (AMD EPYC).", "Together these used 3.1 vCPU-hours."]}}